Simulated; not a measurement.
{"formula": "MnTe2", "space_group": "Pa-3", "property": "relaxed structure and ground state", "method": {"name": "B3LYP", "program": "dft", "in_general": "The crystal is relaxed with density functional theory in a plane-wave PAW code, using B3LYP, a hybrid functional that was fitted to molecules, with a fifth of exact exchange, with spin. DFT starts from a learned potential's guess (PET-MAD or PET-OMat) where that lies near the starting structure, and from the starting structure too where the guess goes far. A few collinear magnetic orders are tried wherever a moment survives, and the relaxation keeps the starting symmetry unless such an order lowers it. All this is at 0 K, for perfectly ordered crystals, without zero-point energy, spin–orbit coupling, a Hubbard U or long-range dispersion forces. Here r²SCAN relaxes each crystal first and searches its magnetic orders. B3LYP then relaxes it again on a coarser k-mesh, and its energy is corrected to the usual mesh by the change that r²SCAN shows between the two. In HSE06, where we tested it, that leaves an error of about 2 meV per atom in an insulator, and up to 20 in a metal. Where both functionals give a crystal no moments and a gap of over 0.15 eV, and r²SCAN shows that the coarser mesh displaces its structure, that is corrected in the same way.", "caveats": ["Spin–orbit coupling, which is left out, may narrow this gap. In our tests on 257 tellurides, pooled over methods from PBE and r²SCAN to hybrids and G₀W₀, it took 0.2 eV off the gap in the median, and up to 0.6."]}, "structure": {"cell": {"a": 7.137}, "sites": [["Mn", "4a", 0, 0, 0], ["Te", "8c", 0.3875, 0.3875, 0.3875]], "relaxed_in": "B3LYP", "starting_structure": "a measured one from the Crystallography Open Database", "before_relaxation": {"space_group": "Pa-3", "cell": {"a": 6.943}, "sites": [["Mn", "4a", 0, 0, 0], ["Te", "8c", 0.386, 0.386, 0.386]]}}, "values": {"volume_Å3_per_atom": 30.3, "density_g_per_cm3": 5.67, "formation_energy_eV_per_atom": -0.473, "band_gap_eV": 1.33, "least_direct_gap_eV": 1.43, "magnetic_order": "antiferromagnetic", "net_spin_moment_μB_per_formula_unit": 0.0, "largest_atomic_spin_moment_μB": 4.53}, "measured": ["Measured at an unlisted temperature: a = 6.943 Å (Elliott, Journal of the American Chemical Society, 1937; COD 1011352). Cells that old were often given in kX units, and so may be 0.2% too short. The relaxed volume is 8.6% larger. In the measured cell, the relaxed fractional coordinates put every atom within 0.02 Å of its measured place."], "notes_on_the_results": {"notes": ["Relaxed MnTe₂: space group Pa-3, 12 atoms in the primitive cell, 30.30 Å³ per atom, 5.67 g/cm³", "Neighbours: Mn has 6 Te at 2.99 Å [MnTe₆ octahedron, angles 86 to 94°]. Te has 1 Te at 2.78 Å and 3 Mn at 2.99 Å.", "DFT ends in this structure both from the starting structure and from a learned potential's guess. Those two relaxations were in r²SCAN, from whose result B3LYP went on.", "Formation energy: −0.473 eV per atom, from antiferromagnetic δ-Mn (space group Im-3m, not its usual form) and trigonal Te (space group P3_121).", "Magnetism: antiferromagnetic, with no net moment. Spins are opposed in 2/3 of the Mn–Mn pairs at 5.05 Å and in none at 7.14 Å. The spins form alternating (100) layers, 3.6 Å apart. The moments within atomic spheres, whose radii are about 0.4 of each atom's shortest bond and so grow with it, are Mn ±4.53 μB. r²SCAN searched the magnetic orders from seven collinear starts, and its best with opposed spins was then relaxed in B3LYP, as were parallel spins. In B3LYP it lies 61 meV per Mn below them. In r²SCAN itself, the best order with opposed spins lies 97 meV per Mn below parallel spins. The parallel state has little or no gap there.", "This order strains the crystal by up to 0.3%, which is averaged out in the structure above. Before that averaging, Mn has 6 Te (2 at 2.97 and 4 at 3.00 Å).", "r²SCAN had relaxed the crystal to 27.99 Å³ per atom.", "Band gap (B3LYP): 1.33 eV, indirect, from X to R. The least direct gap is 1.43 eV, at X. Spin–orbit coupling, which is left out, may narrow this gap. In our tests on 257 tellurides, pooled over methods from PBE and r²SCAN to hybrids and G₀W₀, it took 0.2 eV off the gap in the median, and up to 0.6. On this structure r²SCAN's gap is 0.34 eV, and its least direct gap is 0.47 eV."]}, "run_times": {"this_calculation": ["r²SCAN single point, 8 runs (12 atoms, spin-polarised): from 14 s (5×5×5 k-mesh, light settings) to 36 s (108 k-points) on 4 vCPUs, summing to 2.8 min.", "r²SCAN single point, 11 runs (spin-polarised): from 9 s (12 atoms, 5×5×5 k-mesh, light settings) to 28 s (24 atoms, 64 k-points, light settings) on 16 vCPUs, summing to 3.0 min.", "r²SCAN relaxation, 5 runs (12 atoms, spin-polarised): from 7 s (108 k-points, 2 steps) to 32 s (108 k-points, 3 steps) on 16 vCPUs (Intel Xeon), summing to 91 s.", "B3LYP single point, 3 runs (12 atoms, 3×3×3 k-mesh, spin-polarised): 26 to 53 s each on 16 vCPUs, summing to 2.0 min.", "PBEsol+U single point, 4 runs (12 atoms, spin-polarised): from 11 s to 30 s (both of those: 3×3×3 k-mesh) on 4 vCPUs (AMD EPYC), summing to 76 s.", "PBEsol+U search for the lowest filling of the orbitals, 2 runs (12 atoms, spin-polarised, light settings): 11 s (2×2×2 k-mesh) and 24 s (3×3×3 k-mesh) on 4 vCPUs (AMD EPYC).", "B3LYP single point, 2 runs (12 atoms, 3×3×3 k-mesh, spin-polarised): 97 s to 2.0 min each on 16 vCPUs (AMD EPYC).", "B3LYP relaxation, 2 runs (12 atoms, 3×3×3 k-mesh, spin-polarised): 87 s (5 steps) and 2.5 min (6 steps) on 16 vCPUs (AMD EPYC).", "r²SCAN single point with band energies, 2 runs (12 atoms, 108 k-points, spin-polarised): 21 s (bands at 57 k-points) and 23 s (bands at 130 k-points) on 16 vCPUs (AMD EPYC).", "B3LYP single point with band energies (12 atoms, 3×3×3 k-mesh, bands at 4 k-points, spin-polarised): 71 s on 16 vCPUs (AMD EPYC).", "Together these used 4.6 vCPU-hours."]}}